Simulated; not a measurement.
{"series": "A free film of a compound in the phase polar orthorhombic (Pca2₁) with (111) faces, 5 layers of cations thick, at +1.5% biaxial strain, with 1 × (OH⁻ added on the polarisation's positive face and H⁺ added on its negative one) in the cell", "what_changes": "the compound", "about": "These values are gathered from the members' own records, and the series may have further members that aren't given here. A pair of members is compared in the methods that have both. The methods disagree on it if two put it in opposite orders, each by more than any stated margin, and it's otherwise too close to tell if one is within that margin. Signs are counted likewise. A percentage is null where the mean size is within the margin. Agreement between methods doesn't show that they're right.", "quantities": [{"quantity": "the mean surface energy of its two faces, against free H2O at 0 K, in J/m²", "methods_and_checks": ["Single points, in VASP unless another code is named, on r²SCAN+rVV10 structures that the learned potential PET-MAD searched, at 0 K with static nuclei. One-shot HSE06 is HSE06's energy and levels on r²SCAN+rVV10's orbitals, without self-consistency. It hasn't been checked against measurements. A search with twice the effort, from another seed, found a lower form, by over 0.02 J/m², in 3 of 34 films with an ending or moved ions that keep their phase. The largest gain was 0.09 J/m², or 8% of their mean surface energy. The records give the forms so found, but a film with no such start may have missed as much."], "members": [{"member": "HfO2", "r²SCAN+rVV10": 1.368, "r²SCAN": 1.151, "PBEsol": 1.079, "LDA": 1.24, "one-shot HSE06": 1.064}, {"member": "ZrO2", "r²SCAN+rVV10": 1.244, "r²SCAN": 1.045, "PBEsol": 1.011, "LDA": 1.178, "one-shot HSE06": 1.0}, {"member": "Hf0.5Zr0.5O2", "r²SCAN+rVV10": 1.308, "r²SCAN": 1.1, "PBEsol": 1.051, "LDA": 1.223, "one-shot HSE06": 1.036}], "agreement": {"margin": 0.02, "all methods": {"on_each_member's_sign": {"agree": 3, "disagree": 0}, "on_each_pair's_order": {"agree": 2, "disagree": 0, "too_close_to_tell": 1}}, "r²SCAN against r²SCAN+rVV10": {"on_each_member's_sign": {"agree": 3, "disagree": 0}, "on_each_pair's_order": {"agree": 3, "disagree": 0}, "mean_difference": -0.208, "mean_absolute_difference_as_percent_of_the_mean_size": 15.9, "mean_absolute_difference_in_changes_between_members_as_percent_of_their_mean_size": 14.5}, "PBEsol against r²SCAN+rVV10": {"on_each_member's_sign": {"agree": 3, "disagree": 0}, "on_each_pair's_order": {"agree": 3, "disagree": 0}, "mean_difference": -0.26, "mean_absolute_difference_as_percent_of_the_mean_size": 19.9, "mean_absolute_difference_in_changes_between_members_as_percent_of_their_mean_size": 45.2}, "LDA against r²SCAN+rVV10": {"on_each_member's_sign": {"agree": 3, "disagree": 0}, "on_each_pair's_order": {"agree": 2, "disagree": 0, "too_close_to_tell": 1}, "mean_difference": -0.093, "mean_absolute_difference_as_percent_of_the_mean_size": 7.1, "mean_absolute_difference_in_changes_between_members_as_percent_of_their_mean_size": 50.0}, "one-shot HSE06 against r²SCAN+rVV10": {"on_each_member's_sign": {"agree": 3, "disagree": 0}, "on_each_pair's_order": {"agree": 3, "disagree": 0}, "mean_difference": -0.273, "mean_absolute_difference_as_percent_of_the_mean_size": 20.9, "mean_absolute_difference_in_changes_between_members_as_percent_of_their_mean_size": 48.4}}}, {"quantity": "the film's energy over the compound's usual crystal, against free H2O at 0 K, in meV per cation", "methods_and_checks": ["Single points, in VASP unless another code is named, on r²SCAN+rVV10 structures that the learned potential PET-MAD searched, at 0 K with static nuclei. One-shot HSE06 is HSE06's energy and levels on r²SCAN+rVV10's orbitals, without self-consistency. It hasn't been checked against measurements. A search with twice the effort, from another seed, found a lower form, by over 0.02 J/m², in 3 of 34 films with an ending or moved ions that keep their phase. The largest gain was 0.09 J/m², or 8% of their mean surface energy. The records give the forms so found, but a film with no such start may have missed as much."], "members": [{"member": "HfO2", "r²SCAN+rVV10": 458.2, "r²SCAN": 406.2, "PBEsol": 388.5, "LDA": 442.5, "one-shot HSE06": 393.8}, {"member": "ZrO2", "r²SCAN+rVV10": 417.2, "r²SCAN": 368.3, "PBEsol": 370.6, "LDA": 424.0, "one-shot HSE06": 374.2}, {"member": "Hf0.5Zr0.5O2", "r²SCAN+rVV10": 437.5, "r²SCAN": 386.8, "PBEsol": 380.8, "LDA": 436.0, "one-shot HSE06": 384.4}], "agreement": {"margin": 3.0, "all methods": {"on_each_member's_sign": {"agree": 3, "disagree": 0}, "on_each_pair's_order": {"agree": 3, "disagree": 0}}, "r²SCAN against r²SCAN+rVV10": {"on_each_member's_sign": {"agree": 3, "disagree": 0}, "on_each_pair's_order": {"agree": 3, "disagree": 0}, "mean_difference": -50.5, "mean_absolute_difference_as_percent_of_the_mean_size": 11.5, "mean_absolute_difference_in_changes_between_members_as_percent_of_their_mean_size": 7.6}, "PBEsol against r²SCAN+rVV10": {"on_each_member's_sign": {"agree": 3, "disagree": 0}, "on_each_pair's_order": {"agree": 3, "disagree": 0}, "mean_difference": -57.7, "mean_absolute_difference_as_percent_of_the_mean_size": 13.2, "mean_absolute_difference_in_changes_between_members_as_percent_of_their_mean_size": 56.3}, "LDA against r²SCAN+rVV10": {"on_each_member's_sign": {"agree": 3, "disagree": 0}, "on_each_pair's_order": {"agree": 3, "disagree": 0}, "mean_difference": -3.47, "mean_absolute_difference_as_percent_of_the_mean_size": 1.8, "mean_absolute_difference_in_changes_between_members_as_percent_of_their_mean_size": 54.9}, "one-shot HSE06 against r²SCAN+rVV10": {"on_each_member's_sign": {"agree": 3, "disagree": 0}, "on_each_pair's_order": {"agree": 3, "disagree": 0}, "mean_difference": -53.5, "mean_absolute_difference_as_percent_of_the_mean_size": 12.2, "mean_absolute_difference_in_changes_between_members_as_percent_of_their_mean_size": 52.2}}}, {"quantity": "the film's gap, in eV", "methods_and_checks": ["Single points, in VASP unless another code is named, on r²SCAN+rVV10 structures that the learned potential PET-MAD searched, at 0 K with static nuclei. One-shot HSE06 is HSE06's energy and levels on r²SCAN+rVV10's orbitals, without self-consistency. The crystals' ionisation energies in HSE06, one-shot or self-consistent, against 9 from photoemission on oxides and GaN: 7% off on average (our mark is 10%), and 3 are too large in size; the changes between them are 71% off (mark 50%), and 24 of 27 go the right way. This missed our marks. A search with twice the effort, from another seed, found a lower form, by over 0.02 J/m², in 3 of 34 films with an ending or moved ions that keep their phase. The largest gain was 0.09 J/m², or 8% of their mean surface energy. The records give the forms so found, but a film with no such start may have missed as much. With hydrogen on the faces, the levels depend on which of several nearly tied arrangements is lowest. In 33 of our first 94 watered films with several forms, those within 0.1 eV of each other differed by over 0.5 eV in the vacuum's step, and by up to 1.9 eV, or 30% of an ionisation energy. One-shot gaps are wider than self-consistent ones by 10% in TiO2, 32% in CeO2, and within 5% of them in our other compounds that had both."], "members": [{"member": "HfO2", "r²SCAN+rVV10": 4.55, "one-shot HSE06": 5.74}, {"member": "ZrO2", "r²SCAN+rVV10": 4.0, "one-shot HSE06": 5.23}, {"member": "Hf0.5Zr0.5O2", "r²SCAN+rVV10": 4.04, "one-shot HSE06": 5.29}], "agreement": {"margin": 0.05, "one-shot HSE06 against r²SCAN+rVV10": {"on_each_member's_sign": {"agree": 3, "disagree": 0}, "on_each_pair's_order": {"agree": 2, "disagree": 0, "too_close_to_tell": 1}, "mean_difference": 1.22, "mean_absolute_difference_as_percent_of_the_mean_size": 29.2, "mean_absolute_difference_in_changes_between_members_as_percent_of_their_mean_size": 10.9}}}, {"quantity": "the crystal's ionisation energy through the film's faces, as their mean, in eV", "methods_and_checks": ["Single points, in VASP unless another code is named, on r²SCAN+rVV10 structures that the learned potential PET-MAD searched, at 0 K with static nuclei. One-shot HSE06 is HSE06's energy and levels on r²SCAN+rVV10's orbitals, without self-consistency. The crystals' ionisation energies in HSE06, one-shot or self-consistent, against 9 from photoemission on oxides and GaN: 7% off on average (our mark is 10%), and 3 are too large in size; the changes between them are 71% off (mark 50%), and 24 of 27 go the right way. This missed our marks. A search with twice the effort, from another seed, found a lower form, by over 0.02 J/m², in 3 of 34 films with an ending or moved ions that keep their phase. The largest gain was 0.09 J/m², or 8% of their mean surface energy. The records give the forms so found, but a film with no such start may have missed as much. With hydrogen on the faces, the levels depend on which of several nearly tied arrangements is lowest. In 33 of our first 94 watered films with several forms, those within 0.1 eV of each other differed by over 0.5 eV in the vacuum's step, and by up to 1.9 eV, or 30% of an ionisation energy. One-shot gaps are wider than self-consistent ones by 10% in TiO2, 32% in CeO2, and within 5% of them in our other compounds that had both."], "members": [{"member": "HfO2", "r²SCAN+rVV10": 6.7, "one-shot HSE06": 7.45}, {"member": "ZrO2", "r²SCAN+rVV10": 6.61, "one-shot HSE06": 7.35}, {"member": "Hf0.5Zr0.5O2", "r²SCAN+rVV10": 6.64, "one-shot HSE06": 7.39}], "agreement": {"margin": 0.05, "one-shot HSE06 against r²SCAN+rVV10": {"on_each_member's_sign": {"agree": 3, "disagree": 0}, "on_each_pair's_order": {"agree": 2, "disagree": 0, "too_close_to_tell": 1}, "mean_difference": 0.747, "mean_absolute_difference_as_percent_of_the_mean_size": 11.2, "mean_absolute_difference_in_changes_between_members_as_percent_of_their_mean_size": 11.1}}}, {"quantity": "the energy of the change from the bare film, against free H2O at 0 K, in eV for each pair of charges", "methods_and_checks": ["Single points, in VASP unless another code is named, on r²SCAN+rVV10 structures that the learned potential PET-MAD searched, at 0 K with static nuclei. One-shot HSE06 is HSE06's energy and levels on r²SCAN+rVV10's orbitals, without self-consistency. It hasn't been checked against measurements. A search with twice the effort, from another seed, found a lower form, by over 0.02 J/m², in 3 of 34 films with an ending or moved ions that keep their phase. The largest gain was 0.09 J/m², or 8% of their mean surface energy. The records give the forms so found, but a film with no such start may have missed as much."], "members": [{"member": "HfO2", "r²SCAN+rVV10": -2.443, "r²SCAN": -2.239, "PBEsol": -2.155, "LDA": -2.57, "one-shot HSE06": -1.939}, {"member": "ZrO2", "r²SCAN+rVV10": -2.154, "r²SCAN": -1.987, "PBEsol": -1.78, "LDA": -2.055, "one-shot HSE06": -1.646}, {"member": "Hf0.5Zr0.5O2", "r²SCAN+rVV10": -2.195, "r²SCAN": -2.026, "PBEsol": -1.857, "LDA": -2.124, "one-shot HSE06": -1.707}], "agreement": {"margin": 0.03, "all methods": {"on_each_member's_sign": {"agree": 3, "disagree": 0}, "on_each_pair's_order": {"agree": 3, "disagree": 0}}, "r²SCAN against r²SCAN+rVV10": {"on_each_member's_sign": {"agree": 3, "disagree": 0}, "on_each_pair's_order": {"agree": 3, "disagree": 0}, "mean_difference": 0.18, "mean_absolute_difference_as_percent_of_the_mean_size": 8.0, "mean_absolute_difference_in_changes_between_members_as_percent_of_their_mean_size": 12.8}, "PBEsol against r²SCAN+rVV10": {"on_each_member's_sign": {"agree": 3, "disagree": 0}, "on_each_pair's_order": {"agree": 3, "disagree": 0}, "mean_difference": 0.333, "mean_absolute_difference_as_percent_of_the_mean_size": 14.7, "mean_absolute_difference_in_changes_between_members_as_percent_of_their_mean_size": 29.8}, "LDA against r²SCAN+rVV10": {"on_each_member's_sign": {"agree": 3, "disagree": 0}, "on_each_pair's_order": {"agree": 3, "disagree": 0}, "mean_difference": 0.0143, "mean_absolute_difference_as_percent_of_the_mean_size": 4.4, "mean_absolute_difference_in_changes_between_members_as_percent_of_their_mean_size": 78.2}, "one-shot HSE06 against r²SCAN+rVV10": {"on_each_member's_sign": {"agree": 3, "disagree": 0}, "on_each_pair's_order": {"agree": 3, "disagree": 0}, "mean_difference": 0.5, "mean_absolute_difference_as_percent_of_the_mean_size": 22.1, "mean_absolute_difference_in_changes_between_members_as_percent_of_their_mean_size": 6.9}}}, {"quantity": "the mean surface stress, in N/m", "methods_and_checks": ["Single points, in VASP unless another code is named, on r²SCAN+rVV10 structures that the learned potential PET-MAD searched, at 0 K with static nuclei. One-shot HSE06 is HSE06's energy and levels on r²SCAN+rVV10's orbitals, without self-consistency. It hasn't been checked against measurements. A search with twice the effort, from another seed, found a lower form, by over 0.02 J/m², in 3 of 34 films with an ending or moved ions that keep their phase. The largest gain was 0.09 J/m², or 8% of their mean surface energy. The records give the forms so found, but a film with no such start may have missed as much."], "members": [{"member": "HfO2", "r²SCAN+rVV10": 3.12}, {"member": "ZrO2", "r²SCAN+rVV10": 3.79}, {"member": "Hf0.5Zr0.5O2", "r²SCAN+rVV10": 4.04}]}, {"quantity": "the vacuum's level beside the polarisation's negative face, over that beside its positive one, in eV", "methods_and_checks": ["Single points, in VASP unless another code is named, on r²SCAN+rVV10 structures that the learned potential PET-MAD searched, at 0 K with static nuclei. One-shot HSE06 is HSE06's energy and levels on r²SCAN+rVV10's orbitals, without self-consistency. It hasn't been checked against measurements. A search with twice the effort, from another seed, found a lower form, by over 0.02 J/m², in 3 of 34 films with an ending or moved ions that keep their phase. The largest gain was 0.09 J/m², or 8% of their mean surface energy. The records give the forms so found, but a film with no such start may have missed as much. With hydrogen on the faces, the levels depend on which of several nearly tied arrangements is lowest. In 33 of our first 94 watered films with several forms, those within 0.1 eV of each other differed by over 0.5 eV in the vacuum's step, and by up to 1.9 eV, or 30% of an ionisation energy."], "members": [{"member": "HfO2", "r²SCAN+rVV10": -0.61, "r²SCAN": -0.62, "PBEsol": -0.56, "LDA": -0.54}, {"member": "ZrO2", "r²SCAN+rVV10": -0.52, "r²SCAN": -0.53, "PBEsol": -0.48, "LDA": -0.48}, {"member": "Hf0.5Zr0.5O2", "r²SCAN+rVV10": -0.69, "r²SCAN": -0.69, "PBEsol": -0.63, "LDA": -0.62}], "agreement": {"margin": 0.05, "all methods": {"on_each_member's_sign": {"agree": 3, "disagree": 0}, "on_each_pair's_order": {"agree": 3, "disagree": 0}}, "r²SCAN against r²SCAN+rVV10": {"on_each_member's_sign": {"agree": 3, "disagree": 0}, "on_each_pair's_order": {"agree": 3, "disagree": 0}, "mean_difference": -0.00667, "mean_absolute_difference_as_percent_of_the_mean_size": 1.1, "mean_absolute_difference_in_changes_between_members_as_percent_of_their_mean_size": 5.9}, "PBEsol against r²SCAN+rVV10": {"on_each_member's_sign": {"agree": 3, "disagree": 0}, "on_each_pair's_order": {"agree": 3, "disagree": 0}, "mean_difference": 0.05, "mean_absolute_difference_as_percent_of_the_mean_size": 8.2, "mean_absolute_difference_in_changes_between_members_as_percent_of_their_mean_size": 11.8}, "LDA against r²SCAN+rVV10": {"on_each_member's_sign": {"agree": 3, "disagree": 0}, "on_each_pair's_order": {"agree": 3, "disagree": 0}, "mean_difference": 0.06, "mean_absolute_difference_as_percent_of_the_mean_size": 9.9, "mean_absolute_difference_in_changes_between_members_as_percent_of_their_mean_size": 17.6}}}, {"quantity": "the polar shift in the film's middle, as a percentage of the crystal's", "methods_and_checks": ["Single points, in VASP unless another code is named, on r²SCAN+rVV10 structures that the learned potential PET-MAD searched, at 0 K with static nuclei. One-shot HSE06 is HSE06's energy and levels on r²SCAN+rVV10's orbitals, without self-consistency. It hasn't been checked against measurements. A search with twice the effort, from another seed, found a lower form, by over 0.02 J/m², in 3 of 34 films with an ending or moved ions that keep their phase. The largest gain was 0.09 J/m², or 8% of their mean surface energy. The records give the forms so found, but a film with no such start may have missed as much. With hydrogen on the faces, the levels depend on which of several nearly tied arrangements is lowest. In 33 of our first 94 watered films with several forms, those within 0.1 eV of each other differed by over 0.5 eV in the vacuum's step, and by up to 1.9 eV, or 30% of an ionisation energy."], "members": [{"member": "HfO2", "r²SCAN+rVV10": 105.0}, {"member": "ZrO2", "r²SCAN+rVV10": 107.0}, {"member": "Hf0.5Zr0.5O2", "r²SCAN+rVV10": 108.0}]}]}